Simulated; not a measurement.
{"formula": "KHg2MnCl8", "space_group": "P-1", "property": "electric field gradients and quadrupole couplings", "method": {"name": "r²SCAN+U+rVV10 (U = 1.7 eV on Mn)", "program": "dft", "known_error": "These runs use the DFT code's usual PAW data, as the ground state did."}, "notes": ["The gradients are for atoms at rest. Vzz is the tensor's principal value of largest size. A coupling is the size of eQVzz/h, for the isotope's tabulated quadrupole moment Q (Stone, IAEA, INDC(NDS)-0833, 2021). A site's number counts its element's sites in the structure's order.", "Spin–orbit coupling is left out, which can move the gradients at and beside Hg. In our tests it moved some heavy elements' by next to nothing, and Bi's in Bi₂Se₃ by over half.", "We haven't compared a gradient at Hg with measurement, so the known error doesn't cover it.", "The gradients are those of the magnetic state, whose order, uneven filling of the orbitals or slight distortion can give a site a gradient or an asymmetry that the structure's symmetry forbids. Where it makes a site's atoms differ, the largest is given. An NQR line leaves out the hyperfine field of that order, which would split it.", "The remaining notes are on the crystal's structure and ground state.", "In our tests on five chlorides and bromides, the gap in r²SCAN with a U was up to 1.5 eV too narrow.", "r²SCAN+U+rVV10 can choose the wrong magnetic order, or give one to a crystal that really has none."], "caution": "Some of these results are doubtful; see the notes after them.", "values": {"sites": {"K": {"Vzz_1e21_V_per_m2": -1.35, "asymmetry": 0.59, "isotope": "39K", "quadrupole_coupling_size_MHz": 1.97, "highest_NQR_line_MHz": 1.04}, "Hg": {"Vzz_1e21_V_per_m2": 18.0, "asymmetry": 0.49, "Vzz_axis": "towards a neighbouring Cl", "isotope": "201Hg", "quadrupole_coupling_size_MHz": 169, "highest_NQR_line_MHz": 87.7}, "Mn": {"Vzz_1e21_V_per_m2": -0.95, "asymmetry": 0.96, "isotope": "55Mn", "quadrupole_coupling_size_MHz": 7.59, "highest_NQR_line_MHz": 2.02}, "Cl1": {"Vzz_1e21_V_per_m2": 13.9, "asymmetry": 0.47, "isotope": "35Cl", "quadrupole_coupling_size_MHz": 27.4, "highest_NQR_line_MHz": 14.2}, "Cl2": {"Vzz_1e21_V_per_m2": -12.9, "asymmetry": 0.61, "isotope": "35Cl", "quadrupole_coupling_size_MHz": 25.5, "highest_NQR_line_MHz": 13.5}, "Cl3": {"Vzz_1e21_V_per_m2": 14.5, "asymmetry": 0.52, "isotope": "35Cl", "quadrupole_coupling_size_MHz": 28.7, "highest_NQR_line_MHz": 15.0}, "Cl4": {"Vzz_1e21_V_per_m2": 10.2, "asymmetry": 0.86, "isotope": "35Cl", "quadrupole_coupling_size_MHz": 20.2, "highest_NQR_line_MHz": 11.3}}}, "structure": {"cell": {"a": 6.326, "b": 6.145, "c": 8.748, "alpha": 112.15, "beta": 92.32, "gamma": 102.2}, "sites": [["K", "1a", 0, 0, 0], ["Hg", "2i", 0.4733, 0.7227, 0.225], ["Mn", "1b", 0, 0, 0.5], ["Cl", "2i", 0.0719, 0.6658, 0.224], ["Cl", "2i", 0.2232, 0.8884, 0.6623], ["Cl", "2i", 0.2925, 0.2682, 0.4801], ["Cl", "2i", 0.4929, 0.284, 0.089]], "relaxed_in": "r²SCAN+U+rVV10 (U = 1.7 eV on Mn)", "starting_structure": "a calculated one from the Alexandria database"}, "ground_state": {"method": "r²SCAN+U+rVV10", "program": "dft", "energy_above_hull_meV_per_atom": 45, "magnetic_order": "antiferromagnetic"}, "notes_on_the_results": {"notes": ["Where the asymmetry is near 1, Vzz's sign and axis say little.", "The remaining notes are on the crystal's structure and ground state.", "The crystal's relaxation moved far from the starting structure.", "The electrons with a U may settle in several states, and this is the lowest that a search found in this cell."]}, "run_times": {"this_property": ["r²SCAN+U+rVV10 single point with electric field gradients (24 atoms, 72 k-points, spin-polarised): 68 s on 16 vCPUs (Intel Xeon)."]}}